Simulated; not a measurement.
{"material": "amorphous SiO₂/largely crystalline HfO₂ with an oxide layer of 50% Mo and 50% Tm", "family": "dipole layers between amorphous silica and largely crystalline hafnia", "design": {"dopant": "Mo", "codopant": "Tm", "share": 50}, "added_cations_1e14_per_cm2": {"Mo": 3.63, "Tm": 3.63}, "method": "Learned potentials made this structure. NEP89 quenched the two films, and PET-MAD relaxed them, and then, with every mass set to 25 u, melted the middle of the stack at 5000 K, held it at 3200 K for 4.5 ps, cooled it to 1400 K in 9 ps and then to 100 K, and relaxed it. r²SCAN in our DFT code at 500 eV (PAW, Γ point, dipole correction) then relaxed it for up to 12 steps, towards 0.12 eV/Å. Atoms tagged 0 stayed where the potentials put them, and those tagged 2 moved as one body. The undoped stacks' and crystalline oxides' values were calculated beforehand in our DFT code, with the same PAW files. A threshold shift is the vacuum step of a blank, which is the same stack with a layer of HfO₂, less this stack's. The learned potential is poor for open 4f shells, so it melted Lu in place of Tm, and only the DFT relaxation tells the two apart. There Tm is trivalent, with its 4f electrons held in the core, so their levels are left out of the gap.", "check_against_measurements": "This method missed its check: for six elements, differences between mean shifts were 0.32 V off, where 0.25 was allowed and predicting no change gives 0.44. That supports a large change's direction, and not its size. The other quantities are unchecked. No measured shift was compared for Mo. No measured shift was compared for Tm.", "limits": "There is no silicon channel, gate metal or fixed charge, and the layer was put at the interface by hand. The potentials have no explicit long-range electrostatics. PET-MAD's energies favour large dipoles more than r²SCAN's do, so it probably exaggerates differences between layers. The slab's free faces can set its gap. The melt's height is fixed by an assumed volume for each oxide, which the added thickness mostly repeats.", "note": "This is one small glass. Its step scatters from glass to glass by 0.6 to 1.2 V, depending on the layer, so only the mean of many is a prediction. A state's shares are as our DFT code divides it among the atoms, and another division would give other shares.", "caution": "Some of these results are doubtful; see the notes after them.", "zero_of_the_shifts": "The blank only adds HfO₂ to HfO₂, which should shift nothing, yet its vacuum step lies 0.26 ± 0.05 V from that of the stack with no layer, for an unknown cause. So the zero of these shifts is unsure by about that much, and those from the blank were mostly more negative than the measured ones. This layer's mean shift is negative from the blank and positive from the stack with no layer, so the calculation doesn't show which way it moves a threshold.", "threshold_shift_of_all_cells_V": {"mean": -0.023, "standard_error": 0.073, "cells": 126, "mean_from_the_stack_with_no_layer": 0.239}, "r2SCAN": {"vacuum_step_hafnia_less_silica_eV": -0.798, "slab_gap_eV": 2.117, "highest_filled_state_shares": {"Si": 0.0, "O": 0.95, "Hf": 0.05, "Tm": 0.0, "Mo": 0.0}, "lowest_empty_state_shares": {"Si": 0.0, "O": 0.39, "Hf": 0.03, "Tm": 0.01, "Mo": 0.57}, "threshold_shift_V": -1.604, "largest_force_left_eV_per_angstrom": 0.352, "dopants": {"Mo": {"effective_coordination_number": 4.0, "oxygen_bond_angstrom": 1.791, "share_of_its_oxygens_on_Si": 0.06, "share_of_its_oxygens_on_Hf": 0.56}, "Tm": {"effective_coordination_number": 5.22, "oxygen_bond_angstrom": 2.199, "share_of_its_oxygens_on_Si": 0.33, "share_of_its_oxygens_on_Hf": 0.62}}, "Si_O_Si_bridges": 42, "oxygens_on_one_Si": 12, "O_O_bonds": 0}, "structure_from_the_learned_potentials": {"cell_angstrom": [10.5, 10.5, 30.0], "elements": "Si O O O O O Si Si Si O O Si O O O O Si O Si O O Si Si O O O Si O O Si O O Si Si O Si O Si O O Si Si Si O O O O O Si O O O O O O O O O Si O O O Si O Si O Si O O O Si O Hf Hf Hf O O O O O O O O O O O O Hf Hf Hf O O Hf Hf Hf O Hf Hf O Hf Hf O O O O O Hf O O O Hf Hf O Hf O O O Hf O Hf O O O O O O O O Hf O O O O O O Hf Hf Hf O Hf O O O O O Tm O Tm O O O Mo O O Tm Tm O O O O O O Mo O Mo O O Mo O O", "tags": "11100010111010010101100000010100011110001100100101010010101101101001010122221122211221111112112221212121112211112111221221111222221221212221112211111111111111111111111111", "positions_angstrom": [[5.625, 5.091, 12.33], [9.284, 5.105, 9.712], [4.308, 0.371, 9.73], [1.648, 9.165, 5.578], [3.771, 7.743, 5.2], [7.476, 1.032, 5.841], [3.937, 0.007, 11.272], [8.667, 5.42, 8.254], [2.914, 2.721, 17.711], [5.462, 3.632, 11.708], [5.341, 5.197, 14.008], [5.131, 8.196, 5.987], [0.13, 0.746, 12.717], [7.151, 5.95, 8.134], [3.136, 3.356, 7.143], [9.803, 9.282, 15.947], [9.757, 3.975, 6.232], [7.213, 5.538, 12.563], [4.71, 3.02, 7.115], [7.096, 1.991, 12.963], [1.547, 4.319, 9.321], [0.182, 9.459, 6.194], [2.316, 7.725, 5.896], [6.136, 0.165, 7.863], [9.752, 8.157, 5.857], [8.655, 4.036, 7.42], [6.038, 0.501, 6.304], [10.485, 6.621, 13.062], [9.465, 2.635, 5.427], [0.341, 4.919, 10.277], [4.958, 1.707, 6.177], [1.26, 6.576, 5.477], [10.224, 6.617, 6.042], [3.842, 7.564, 11.399], [4.488, 9.026, 11.697], [5.567, 1.188, 9.083], [4.377, 7.449, 16.249], [5.891, 5.716, 7.145], [1.317, 1.88, 8.445], [0.708, 3.971, 6.949], [6.938, 1.526, 14.552], [6.889, 5.947, 14.192], [0.189, 0.71, 8.604], [9.818, 6.382, 7.613], [9.967, 6.734, 16.56], [0.458, 9.828, 7.77], [9.933, 0.17, 5.478], [6.537, 1.525, 10.368], [9.016, 1.282, 6.194], [8.213, 2.047, 15.38], [6.062, 6.858, 5.971], [10.49, 0.433, 10.162], [9.345, 1.273, 7.815], [4.539, 5.926, 8.037], [3.48, 7.585, 9.847], [2.402, 7.455, 7.506], [2.338, 0.084, 11.446], [9.585, 5.311, 5.304], [0.73, 10.356, 11.47], [2.485, 1.775, 14.045], [4.741, 8.423, 7.558], [2.622, 1.205, 17.148], [0.881, 7.307, 11.939], [5.104, 2.772, 8.66], [5.982, 2.064, 11.803], [5.697, 9.625, 5.481], [1.774, 3.389, 8.014], [2.52, 7.424, 12.336], [5.662, 4.224, 6.546], [4.803, 6.272, 11.64], [3.788, 7.325, 8.313], [0.38, 8.802, 11.559], [4.325, 4.542, 24.36], [7.825, 9.795, 24.378], [6.075, 1.878, 23.263], [7.825, 0.763, 22.986], [4.946, 10.338, 20.151], [10.213, 9.837, 20.806], [6.076, 8.5, 24.747], [4.326, 3.289, 22.775], [7.829, 8.544, 22.793], [8.634, 6.604, 18.7], [3.366, 3.428, 16.283], [6.073, 5.69, 24.793], [6.072, 0.444, 24.799], [1.261, 8.873, 14.109], [6.02, 2.428, 21.04], [10.171, 5.396, 18.316], [2.89, 7.495, 18.023], [4.171, 5.273, 15.938], [7.228, 2.829, 18.426], [4.325, 0.762, 22.978], [5.37, 5.613, 18.913], [0.652, 2.619, 20.253], [4.324, 9.796, 24.375], [0.824, 0.763, 22.979], [0.825, 4.544, 24.366], [7.875, 3.133, 20.42], [4.327, 8.542, 22.792], [7.646, 3.578, 16.579], [7.823, 4.542, 24.364], [7.688, 0.972, 20.109], [2.575, 0.446, 24.796], [2.615, 6.329, 14.861], [7.94, 5.021, 14.941], [2.635, 7.49, 21.208], [2.576, 7.132, 23.272], [9.571, 3.25, 24.739], [9.488, 2.118, 21.22], [4.198, 4.88, 20.249], [4.354, 8.603, 20.679], [0.887, 8.174, 20.481], [9.578, 8.503, 24.749], [7.886, 6.922, 20.558], [4.281, 2.509, 18.651], [5.968, 7.34, 21.143], [7.826, 6.018, 22.98], [9.574, 1.881, 23.267], [9.425, 4.095, 17.065], [9.576, 7.133, 23.274], [2.577, 5.691, 24.793], [10.275, 8.796, 18.556], [2.463, 2.093, 21.078], [9.766, 7.053, 21.148], [1.73, 3.392, 18.585], [2.576, 3.251, 24.731], [0.82, 3.29, 22.781], [9.576, 0.446, 24.8], [2.575, 1.879, 23.262], [7.824, 3.29, 22.778], [3.533, 5.543, 17.789], [9.575, 5.691, 24.793], [0.826, 6.015, 22.979], [7.834, 8.835, 19.872], [0.825, 8.541, 22.792], [5.836, 8.882, 15.71], [0.825, 9.797, 24.374], [6.076, 7.133, 23.272], [6.074, 3.248, 24.732], [4.185, 3.026, 20.687], [4.726, 7.52, 18.947], [7.028, 5.065, 20.082], [4.326, 6.015, 22.975], [2.575, 8.503, 24.746], [4.691, 1.132, 12.199], [9.521, 4.852, 13.162], [5.748, 2.422, 15.268], [0.879, 10.46, 17.474], [0.38, 1.053, 15.649], [3.925, 9.399, 14.59], [9.776, 4.162, 19.858], [0.74, 1.78, 14.137], [0.108, 1.144, 19.041], [1.24, 6.636, 18.889], [5.922, 0.908, 18.679], [4.086, 1.117, 15.47], [0.878, 6.426, 10.587], [5.952, 4.976, 16.966], [2.444, 9.045, 19.258], [2.011, 8.647, 16.572], [5.201, 10.389, 16.933], [7.342, 8.209, 16.902], [9.15, 8.207, 17.101], [8.505, 10.431, 17.87], [2.582, 8.16, 14.874], [6.659, 7.473, 14.43], [6.48, 10.481, 14.59], [8.895, 10.266, 19.618], [0.137, 3.417, 14.265], [0.089, 4.046, 11.587]]}, "structure_after_r2SCAN": {"cell_angstrom": [10.5, 10.5, 30.0], "elements": "Si O O O O O Si Si Si O O Si O O O O Si O Si O O Si Si O O O Si O O Si O O Si Si O Si O Si O O Si Si Si O O O O O Si O O O O O O O O O Si O O O Si O Si O Si O O O Si O Hf Hf Hf O O O O O O O O O O O O Hf Hf Hf O O Hf Hf Hf O Hf Hf O Hf Hf O O O O O Hf O O O Hf Hf O Hf O O O Hf O Hf O O O O O O O O Hf O O O O O O Hf Hf Hf O Hf O O O O O Tm O Tm O O O Mo O O Tm Tm O O O O O O Mo O Mo O O Mo O O", "tags": "11100010111010010101100000010100011110001100100101010010101101101001010122221122211221111112112221212121112211112111221221111222221221212221112211111111111111111111111111", "positions_angstrom": [[5.886, 5.133, 12.363], [9.277, 5.086, 9.701], [4.428, 0.342, 9.756], [1.648, 9.165, 5.578], [3.771, 7.743, 5.2], [7.476, 1.032, 5.841], [4.082, -0.015, 11.3], [8.667, 5.42, 8.254], [3.341, 2.82, 17.821], [5.669, 3.65, 11.798], [5.703, 5.258, 14.065], [5.131, 8.196, 5.987], [0.42, 0.812, 12.761], [7.151, 5.95, 8.134], [3.136, 3.356, 7.143], [10.505, 9.113, 16.029], [9.757, 3.975, 6.232], [7.463, 5.61, 12.524], [4.71, 3.02, 7.115], [7.291, 1.931, 12.922], [1.505, 4.314, 9.333], [0.182, 9.459, 6.194], [2.316, 7.725, 5.896], [6.136, 0.165, 7.863], [9.752, 8.157, 5.857], [8.655, 4.036, 7.42], [6.038, 0.501, 6.304], [10.756, 6.565, 13.235], [9.465, 2.635, 5.427], [0.306, 4.93, 10.314], [4.958, 1.707, 6.177], [1.26, 6.576, 5.477], [10.224, 6.617, 6.042], [3.97, 7.515, 11.404], [4.584, 8.991, 11.741], [5.626, 1.208, 9.087], [4.965, 7.527, 16.418], [5.891, 5.716, 7.145], [1.317, 1.88, 8.445], [0.708, 3.971, 6.949], [7.487, 1.609, 14.533], [7.259, 6.05, 14.132], [0.189, 0.71, 8.604], [9.818, 6.382, 7.613], [10.742, 6.592, 16.655], [0.458, 9.828, 7.77], [9.933, 0.17, 5.478], [6.644, 1.579, 10.323], [9.016, 1.282, 6.194], [8.808, 2.413, 15.037], [6.062, 6.858, 5.971], [10.594, 0.362, 10.176], [9.345, 1.273, 7.815], [4.539, 5.926, 8.037], [3.574, 7.58, 9.856], [2.402, 7.455, 7.506], [2.482, 0.085, 11.412], [9.585, 5.311, 5.304], [0.882, 10.348, 11.497], [2.978, 1.365, 14.213], [4.741, 8.423, 7.558], [3.032, 1.303, 17.267], [1.016, 7.266, 12.018], [5.104, 2.772, 8.66], [6.15, 2.065, 11.803], [5.697, 9.625, 5.481], [1.774, 3.389, 8.014], [2.652, 7.27, 12.276], [5.662, 4.224, 6.546], [5.002, 6.279, 11.672], [3.788, 7.325, 8.313], [0.538, 8.808, 11.754], [4.852, 4.545, 24.512], [8.352, 9.798, 24.53], [6.602, 1.881, 23.415], [8.352, 0.766, 23.138], [5.492, 10.299, 20.357], [10.711, 9.783, 20.91], [6.604, 8.503, 24.899], [4.853, 3.292, 22.927], [8.356, 8.547, 22.944], [9.364, 6.539, 18.787], [3.876, 3.478, 16.392], [6.6, 5.692, 24.944], [6.599, 0.446, 24.951], [2.036, 9.036, 14.188], [6.535, 2.41, 21.08], [10.857, 5.232, 18.372], [3.436, 7.541, 18.198], [4.671, 5.356, 16.041], [7.702, 2.855, 18.45], [4.852, 0.765, 23.13], [5.874, 5.585, 19.013], [1.163, 2.61, 20.433], [4.852, 9.799, 24.527], [1.352, 0.766, 23.13], [1.352, 4.546, 24.517], [8.403, 3.124, 20.478], [4.854, 8.544, 22.943], [8.073, 3.643, 16.595], [8.351, 4.545, 24.515], [8.273, 0.971, 20.074], [3.102, 0.449, 24.948], [3.201, 6.497, 14.973], [8.298, 5.169, 14.96], [3.168, 7.403, 21.382], [3.104, 7.135, 23.424], [10.099, 3.253, 24.89], [9.996, 2.118, 21.356], [4.708, 4.922, 20.389], [4.888, 8.556, 20.844], [1.442, 8.11, 20.638], [10.105, 8.505, 24.9], [8.453, 6.938, 20.593], [4.676, 2.579, 18.803], [6.557, 7.355, 21.282], [8.353, 6.02, 23.132], [10.101, 1.884, 23.419], [9.877, 4.114, 17.063], [10.104, 7.136, 23.425], [3.104, 5.694, 24.945], [10.914, 8.753, 18.641], [2.989, 2.145, 21.222], [10.28, 7.045, 21.297], [2.111, 3.53, 18.636], [3.103, 3.253, 24.882], [1.348, 3.293, 22.933], [10.103, 0.448, 24.952], [3.102, 1.882, 23.413], [8.352, 3.293, 22.93], [4.03, 5.582, 17.888], [10.102, 5.693, 24.945], [1.354, 6.018, 23.131], [8.397, 8.823, 19.761], [1.352, 8.544, 22.943], [6.514, 8.947, 15.866], [1.352, 9.8, 24.526], [6.603, 7.136, 23.423], [6.601, 3.251, 24.884], [4.698, 3.09, 20.872], [5.288, 7.484, 19.092], [7.579, 5.082, 20.131], [4.854, 6.018, 23.126], [3.102, 8.506, 24.897], [4.874, 1.112, 12.191], [10.02, 4.68, 13.532], [6.351, 2.414, 15.442], [1.228, 10.542, 17.484], [0.67, 1.139, 15.708], [4.632, 9.519, 14.8], [10.262, 4.105, 19.918], [1.269, 1.661, 14.188], [0.743, 1.122, 19.241], [1.811, 6.623, 19.062], [6.353, 0.985, 18.911], [4.618, 1.151, 15.722], [0.809, 6.447, 10.636], [6.448, 5.009, 17.041], [3.078, 8.991, 19.528], [2.628, 8.805, 16.764], [5.795, 10.436, 17.116], [8.06, 8.138, 16.927], [9.868, 8.03, 17.198], [9.41, 10.542, 17.862], [3.261, 8.318, 15.103], [7.014, 7.568, 14.42], [7.269, 10.529, 14.805], [9.51, 10.249, 19.637], [1.122, 3.408, 14.198], [0.08, 4.074, 11.642]]}, "notes_on_the_results": {"known_limit": "Where our DFT code holds a lanthanide's 4f shell in the core, it uses pslibrary's PAW files with an added f projector. That projector was set by agreement with VASP, so a repeat in VASP isn't wholly independent. "}, "run_times": ["melt and quench of 2 cells with the learned potential PET-MAD, 64 runs (170 atoms): 2,460 to 6,256 s each on 4 vCPUs (AMD EPYC, Intel Xeon).", "r²SCAN relaxation in our DFT code, 127 runs (170 atoms): 142 to 1,276 s each on 16 vCPUs (AMD EPYC, Intel Xeon).", "HSE06 single point in our DFT code, 4 runs (170 atoms): 620 to 1,234 s each on 16 vCPUs (AMD EPYC, Intel Xeon)."]}